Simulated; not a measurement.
{"formula": "Pd3Pt2Sb2", "space_group": "C2/m", "property": "relaxed structure and formation energy", "method": {"name": "r²SCAN", "program": "our DFT code", "known_error": "On compounds other than oxides and halides in our tests, it missed measured formation enthalpies by 0.06 eV per atom and volumes by 1.6% on average. Its competing phases and elements may have used any of our builds. Put on one zero, their energies agreed within 0.13 meV per atom in nine of ten, but about one magnetic run in fifty ended in another state."}, "notes": ["A learned potential took the relaxation's first steps, and DFT finished it. No distortion of lower symmetry was looked for, except any that an order of spins or orbitals brings, so the crystal may be unstable against one.", "The values with spin–orbit coupling rest on a further run, with no atom moved. All the others leave it out. In our tests on six compounds, our DFT code and VASP differed by 0.01 eV per atom on average in the coupling's effect on the formation energy.", "The hull is built from a list of measured and predicted phases of these elements, in the same method. Most of those were relaxed by a learned potential and then loosely by DFT, which in a few left the potential's cell as it was.", "In our tests the cohesive energies of 22 transition metals missed by 0.4 eV per atom on average, and a compound carries its elements' errors in proportion.", "The states at the Fermi level are averaged over about 0.1 eV.", "A label such as Pd1 counts that element's sites, in the structure's order.", "The formation energy is relative to fcc Pd (ferromagnetic in r²SCAN, unlike the real metal; the moments lower that metal by about 10 meV per Pd atom), fcc Pt and rhombohedral Sb.", "Our list of phases has no other structure of this formula, so none was compared."], "values": {"formation_energy_eV_per_atom": -0.335, "energy_above_hull_meV_per_atom": 60, "cohesive_energy_eV_per_atom": 4.44, "band_gap_eV": 0.0, "states_at_fermi_level_per_eV_per_atom": 0.4, "unenhanced_sommerfeld_coefficient_mJ_per_K2_per_mol_of_atoms": 0.95, "density_g_per_cm3": 12.77, "volume_Å3_per_atom": 17.7, "magnetic_order": "none", "formation_energy_with_spin_orbit_eV_per_atom": -0.311, "band_gap_with_spin_orbit_eV": 0.0, "states_at_fermi_level_with_spin_orbit_per_eV_per_atom": 0.41, "dimensions_of_bonding": 3, "is_polar": false, "nearest_neighbours_Å": {"Pd–Sb": 2.64, "Pt–Sb": 2.69, "Pd–Pt": 2.76}, "neighbours": {"Pd1": "6 Pt (2 at 2.76 and 4 at 2.85 Å), 4 Sb at 2.84 Å and 2 Pd at 2.96 Å [cuboctahedron]", "Pd2": "4 Sb (1 at 2.64, 1 at 2.79 and 2 at 2.80 Å), 2 Pt at 2.82 Å and 3 Pd (2 at 2.83 and 1 at 2.96 Å)", "Pt": "4 Sb (2 at 2.69, 1 at 2.82 and 1 at 3.04 Å), 5 Pd (1 at 2.76, 2 at 2.82 and 2 at 2.85 Å) and 2 Pt at 2.95 Å", "Sb": "6 Pd at 2.64 to 2.84 Å and 4 Pt (2 at 2.69, 1 at 2.82 and 1 at 3.04 Å)"}, "shortest_distances_of_other_pairs_Å": {"Sb–Sb": 3.9}, "lowest_mixture_of_other_formulas": [{"formula": "Pd8Sb3", "space_group": "R-3c", "share_of_atoms": 0.589, "formation_energy_eV_per_atom": -0.45, "structure_is_from": "the Materials Project"}, {"formula": "Pt5Sb2", "space_group": "Cmcm", "share_of_atoms": 0.344, "formation_energy_eV_per_atom": -0.302, "structure_is_by_analogy": true}, {"formula": "Pt3Sb2", "space_group": "R32", "share_of_atoms": 0.067, "formation_energy_eV_per_atom": -0.387, "structure_is_from": "our own calculations"}], "energy_above_that_mixture_meV_per_atom": 60}, "structure": {"cell": {"a": 8.718, "b": 3.897, "c": 8.276, "beta": 118.21}, "sites": [["Pd", "2a", 0, 0, 0], ["Pd", "4i", 0.2725, 0, 0.3893], ["Pt", "4i", 0.2294, 0, 0.8572], ["Sb", "4i", 0.4884, 0, 0.7448]], "relaxed_in": "r²SCAN", "before_relaxation": {"source": "a calculated one from the Alexandria database", "space_group": "C2/m", "cell": {"a": 8.902, "b": 3.897, "c": 8.333, "beta": 118.54}, "sites": [["Pd", "2a", 0, 0, 0], ["Pd", "4i", 0.2719, 0, 0.3878], ["Pt", "4i", 0.2277, 0, 0.8574], ["Sb", "4i", 0.4877, 0, 0.7446]]}}, "notes_on_the_results": {"notes": ["No lower state came from starting with parallel or opposed spins."]}, "run_times": {"relaxation_and_ground_state": ["The learned potential PET-MAD, first guess at the structure, which DFT may not use (7 atoms): 14 s on 4 vCPUs (Intel Xeon).", "Our DFT code, r²SCAN single point, 9 runs (7 atoms): from 7 s (300 k-points, light settings) to 20 s (288 k-points, spin-polarised, light settings) on 4 vCPUs, summing to 1.9 min.", "Our DFT code, r²SCAN single point, 5 runs: from 10 s (7 atoms, 800 k-points) to 17 s (14 atoms, 144 k-points, spin-polarised, light settings) on 16 vCPUs (AMD EPYC), summing to 62 s.", "Our DFT code, r²SCAN relaxation, 2 runs (7 atoms): 10 s (375 k-points, 6 steps) and 17 s (800 k-points, 5 steps) on 16 vCPUs (AMD EPYC).", "Our DFT code, r²SCAN single point with band energies (7 atoms, 400 k-points, bands at 477 k-points): 9 s on 16 vCPUs (AMD EPYC).", "Our DFT code, r²SCAN single point with density of states (7 atoms, 192 k-points, 1,536-point k-mesh for the density of states): 8 s on 16 vCPUs (AMD EPYC).", "Our DFT code, r²SCAN+SOC single point with density of states (7 atoms, 192 k-points, 1,536-point k-mesh for the density of states): 31 s on 16 vCPUs (AMD EPYC).", "Together these used 45 vCPU-minutes."]}}